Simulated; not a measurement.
{"material": "amorphous Sr₀.₆Sc₀.₄O₁.₂ on 4H-SiC", "family": "amorphous insulators on GaN and silicon carbide", "design": {"channel": "4H-SiC", "host": "Sr", "guest": "Sc", "share": 0.4, "nitrogen": 0}, "what": "one cell of amorphous Sr₀.₆Sc₀.₄O₁.₂", "formula": "Sc18Sr27O54", "method": "Quenched from the melt with the learned potential PET-MAD, which also gave the vibrations, and relaxed with its cell in r²SCAN (our DFT code). The gap with vibrations is from one snapshot, so its difference from the gap at rest is noisy. A gap is at Γ. It passes over one filled level for every 20 anions, and up to as many empty ones that are spread over fewer than ten atoms. Our DFT code is version 0.2.0, and VASP is version 6.6.1, in our patched build r10. PET-MAD gives forces in two ways, as the gradient of its energy and by a quicker direct prediction, which needn't agree with it. This cell was quenched with the gradient, and the glasses in the method's own check against measurements with the direct forces. The optical permittivity is from r²SCAN in VASP.", "check_against_measurements": {"summary": "Barriers for holes were compared with 18 photoemission values from three groups, mostly of simple oxides on GaN. A change of insulator within one group's values was 0.63 eV off, against 1.03 eV for predicting no change, but among the metal oxides alone it was hardly better than predicting no change. Barriers for electrons failed the same check (1.6 eV off, no better than no change), and oxynitrides, the interface's own dipole and the other properties are unchecked.", "properties": {"barrier for holes": {"bar": "missed, with an error in a change of 0.63 eV, where 0.5 was allowed and predicting no change gives 1.03", "least_change_taken_as_resolved": "0.65 eV"}}, "failed": {"barrier for electrons": "an error in a change of 1.63 eV, against a bar of 0.50 and 1.60 for predicting no change"}}, "known_limit": "Against 12 measured cases on GaN and SiC, ten of this method's conduction edges were within about 0.8 eV, as often high as low. MgO's was about 3 eV too low, and that of an oxide of Al and Ti 1.5 eV too high. So a change in the barrier for electrons between insulators was no better than predicting none.", "caveats": ["By our own rule, a cell is partly crystallised if its cations' strongest Bragg peak is over half a perfect crystal's. Glassy ones have 0.15 to 0.4 of it, and some lie between.", "The hybrid's gaps of these glasses can miss those of real films by about 2 eV either way. Silica's is 9.9 eV against a measured 8.9 (Afanas'ev and Stesmans, 2000), and MgO's barriers on GaN are 2.3 eV for holes and 0.1 for electrons, against a measured 1.2 and 2.8 (Supardan and colleagues, 2019)."], "quench_ps": 13.8, "partly_crystallised": false, "density_g_cm3": 4.15, "optical_permittivity_zz": 3.541, "gap_ev": {"r2scan": 3.531, "hse06": 4.479, "dielectric_dependent_pbe0": 5.49, "dielectric_dependent_pbe0_with_vibrations": 5.244}, "cations": {"Sc": {"anions_around": 5.222, "median_bond_angstrom": 2.07}, "Sr": {"anions_around": 5.778, "median_bond_angstrom": 2.539}}, "largest_force_left_ev_angstrom": 0.027, "structure_from_learned_potential": {"lattice_angstrom": [[11.804, 0.0, 0.0], [0.0, 11.804, 0.0], [0.0, 0.0, 11.804]], "sites_fractional": [["O", 0.6285, 0.3643, 0.7697], ["Sr", 0.3387, 0.9455, 0.7206], ["O", 0.8417, 0.0678, 0.644], ["O", 0.7283, 0.8217, 0.6802], ["Sr", 0.2957, 0.6545, 0.6902], ["Sr", 0.5773, 0.1563, 0.776], ["O", 0.5123, 0.2684, 0.3672], ["Sr", 0.8887, 0.2773, 0.6582], ["O", 0.1925, 0.2861, 0.9803], ["O", 0.1244, 0.6446, 0.8326], ["Sc", 0.6336, 0.2982, 0.4779], ["O", 0.6637, 0.7876, 0.962], ["Sr", 0.172, 0.1763, 0.3586], ["O", 0.0199, 0.3968, 0.801], ["O", 0.1984, 0.8295, 0.6249], ["Sc", 0.2342, 0.9194, 0.2607], ["Sc", 0.9758, 0.5586, 0.7676], ["Sc", 0.8319, 0.7339, 0.5783], ["O", 0.2145, 0.4473, 0.3155], ["Sc", 0.2892, 0.8574, 0.0161], ["O", 0.9921, 0.1403, 0.8212], ["O", 0.1687, 0.5199, 0.0908], ["Sr", 0.3323, 0.1429, 0.9662], ["Sc", 0.5049, 0.6517, 0.9187], ["O", 0.7677, 0.8834, 0.1697], ["O", 0.3162, 0.2623, 0.2141], ["Sr", 0.1553, 0.2322, 0.7324], ["O", 0.8019, 0.3231, 0.4716], ["O", 0.6029, 0.1764, 0.5792], ["Sr", 0.0166, 0.5125, 0.2539], ["Sr", 0.1368, 0.4164, 0.5126], ["O", 0.7264, 0.0824, 0.8871], ["Sc", 0.1912, 0.3547, 0.1407], ["O", 0.6098, 0.0236, 0.0829], ["O", 0.5834, 0.4476, 0.5462], ["O", 0.8785, 0.6213, 0.8928], ["Sr", 0.4665, 0.1162, 0.2249], ["O", 0.0396, 0.3032, 0.1907], ["O", 0.3248, 0.0269, 0.3638], ["Sr", 0.9673, 0.9443, 0.1665], ["Sr", 0.0526, 0.6812, 0.0244], ["Sc", 0.7737, 0.7474, 0.8389], ["Sc", 0.5547, 0.5972, 0.4363], ["O", 0.3642, 0.162, 0.7421], ["O", 0.091, 0.9899, 0.318], ["O", 0.6718, 0.2076, 0.2077], ["Sr", 0.7831, 0.7289, 0.3031], ["O", 0.4622, 0.5017, 0.3249], ["Sc", 0.6762, 0.5006, 0.6838], ["Sr", 0.784, 0.5534, 0.0584], ["O", 0.2611, 0.7727, 0.3366], ["O", 0.8312, 0.0687, 0.3555], ["O", 0.4363, 0.767, 0.7962], ["Sr", 0.3217, 0.6154, 0.2154], ["O", 0.4371, 0.5018, 0.8572], ["O", 0.583, 0.5372, 0.0344], ["O", 0.7245, 0.6277, 0.4909], ["Sr", 0.5449, 0.8327, 0.1466], ["Sc", 0.8651, 0.0379, 0.8031], ["O", 0.5862, 0.9817, 0.3381], ["O", 0.9211, 0.6664, 0.1681], ["O", 0.9595, 0.7106, 0.6767], ["Sc", 0.3654, 0.3635, 0.351], ["O", 0.5105, 0.9264, 0.6086], ["O", 0.8397, 0.4927, 0.6509], ["Sr", 0.9715, 0.0287, 0.4896], ["O", 0.8763, 0.8849, 0.8901], ["Sc", 0.5741, 0.4006, 0.9276], ["Sr", 0.6949, 0.9931, 0.5252], ["O", 0.3559, 0.961, 0.1278], ["Sr", 0.8598, 0.2557, 0.2788], ["O", 0.2418, 0.9556, 0.8915], ["O", 0.841, 0.0934, 0.0868], ["Sr", 0.0924, 0.7528, 0.468], ["Sr", 0.6064, 0.4039, 0.2078], ["O", 0.9854, 0.5569, 0.4494], ["Sc", 0.7414, 0.9432, 0.0078], ["O", 0.5251, 0.2456, 0.975], ["Sr", 0.973, 0.2692, 0.9752], ["O", 0.2408, 0.4572, 0.6781], ["O", 0.5659, 0.7175, 0.3187], ["O", 0.8925, 0.8302, 0.4599], ["O", 0.1509, 0.8418, 0.1105], ["O", 0.3081, 0.2938, 0.4928], ["Sr", 0.4179, 0.3729, 0.6694], ["Sc", 0.7141, 0.0348, 0.2417], ["Sr", 0.4192, 0.124, 0.5153], ["Sc", 0.6902, 0.1853, 0.0381], ["O", 0.6389, 0.6366, 0.7789], ["Sc", 0.8299, 0.492, 0.4601], ["Sr", 0.2242, 0.4718, 0.8895], ["O", 0.7402, 0.3501, 0.0124], ["O", 0.0597, 0.2221, 0.541], ["O", 0.4734, 0.6816, 0.5591], ["Sr", 0.0744, 0.8388, 0.7846], ["Sc", 0.5564, 0.7735, 0.6784], ["O", 0.3979, 0.7218, 0.039], ["Sr", 0.4398, 0.8491, 0.4253], ["O", 0.7899, 0.4777, 0.2876]]}, "structure_after_r2scan": {"lattice_angstrom": [[11.842, -0.157, -0.126], [-0.157, 11.555, -0.35], [-0.126, -0.35, 11.825]], "sites_fractional": [["O", 0.6612, 0.3623, 0.7634], ["Sr", 0.3434, 0.9521, 0.7223], ["O", 0.8162, 0.0869, 0.6502], ["O", 0.7356, 0.849, 0.7007], ["Sr", 0.2883, 0.6629, 0.6878], ["Sr", 0.5962, 0.1509, 0.7607], ["O", 0.4922, 0.2536, 0.366], ["Sr", 0.8711, 0.2883, 0.6481], ["O", 0.1903, 0.2936, 0.962], ["O", 0.1285, 0.6457, 0.8347], ["Sc", 0.633, 0.2889, 0.453], ["O", 0.6611, 0.7813, 0.9595], ["Sr", 0.1648, 0.1651, 0.3572], ["O", 0.0019, 0.3862, 0.7947], ["O", 0.1883, 0.8368, 0.6364], ["Sc", 0.2258, 0.9029, 0.2577], ["Sc", 0.977, 0.5587, 0.7752], ["Sc", 0.8283, 0.741, 0.6004], ["O", 0.2069, 0.4352, 0.3098], ["Sc", 0.3024, 0.8468, 0.014], ["O", 0.0022, 0.0845, 0.8103], ["O", 0.1779, 0.5222, 0.093], ["Sr", 0.3426, 0.164, 0.954], ["Sc", 0.5209, 0.6528, 0.9115], ["O", 0.7569, 0.8791, 0.1738], ["O", 0.3048, 0.2482, 0.1953], ["Sr", 0.1445, 0.2357, 0.7363], ["O", 0.8018, 0.3363, 0.4588], ["O", 0.603, 0.183, 0.5654], ["Sr", 0.0268, 0.5262, 0.258], ["Sr", 0.1375, 0.4178, 0.5146], ["O", 0.7348, 0.0817, 0.8931], ["Sc", 0.1826, 0.3518, 0.1308], ["O", 0.6012, 0.0237, 0.0813], ["O", 0.5847, 0.4419, 0.5354], ["O", 0.8831, 0.6086, 0.9074], ["Sr", 0.456, 0.1007, 0.2219], ["O", 0.0237, 0.3163, 0.1626], ["O", 0.3122, 0.0222, 0.364], ["Sr", 0.9603, 0.9194, 0.1578], ["Sr", 0.0598, 0.6712, 0.0264], ["Sc", 0.79, 0.7408, 0.8472], ["Sc", 0.5524, 0.5936, 0.4403], ["O", 0.3697, 0.1697, 0.7352], ["O", 0.0791, 0.9674, 0.3244], ["O", 0.6648, 0.2181, 0.2181], ["Sr", 0.7828, 0.736, 0.316], ["O", 0.4581, 0.4921, 0.3216], ["Sc", 0.6821, 0.5002, 0.6728], ["Sr", 0.7964, 0.5565, 0.0745], ["O", 0.2502, 0.7599, 0.3353], ["O", 0.8176, 0.0797, 0.3684], ["O", 0.4436, 0.7696, 0.795], ["Sr", 0.3316, 0.6108, 0.2138], ["O", 0.4618, 0.4917, 0.8459], ["O", 0.5992, 0.5432, 0.0314], ["O", 0.7198, 0.6362, 0.4993], ["Sr", 0.5519, 0.8168, 0.149], ["Sc", 0.8482, 0.0109, 0.7892], ["O", 0.58, 0.9774, 0.3341], ["O", 0.9382, 0.694, 0.1839], ["O", 0.9328, 0.7297, 0.7272], ["Sc", 0.3567, 0.3534, 0.3418], ["O", 0.512, 0.9319, 0.6107], ["O", 0.847, 0.5108, 0.6439], ["Sr", 0.9593, 0.0378, 0.4978], ["O", 0.8761, 0.8843, 0.9181], ["Sc", 0.5988, 0.4008, 0.9194], ["Sr", 0.6888, 0.9919, 0.5177], ["O", 0.3685, 0.9142, 0.155], ["Sr", 0.8614, 0.2584, 0.2688], ["O", 0.2717, 0.9636, 0.9041], ["O", 0.8301, 0.0928, 0.1061], ["Sr", 0.0877, 0.7739, 0.4624], ["Sr", 0.6045, 0.4147, 0.2002], ["O", 0.9929, 0.569, 0.4543], ["Sc", 0.7363, 0.942, 0.0111], ["O", 0.5371, 0.2494, 0.9656], ["Sr", 0.9596, 0.2538, 0.9619], ["O", 0.2431, 0.4561, 0.6861], ["O", 0.5627, 0.7089, 0.3202], ["O", 0.8854, 0.836, 0.484], ["O", 0.1532, 0.8468, 0.0921], ["O", 0.298, 0.2924, 0.4847], ["Sr", 0.4203, 0.3721, 0.6638], ["Sc", 0.7092, 0.0385, 0.2443], ["Sr", 0.4132, 0.1273, 0.5137], ["Sc", 0.6849, 0.1839, 0.0436], ["O", 0.6492, 0.6434, 0.7642], ["Sc", 0.8339, 0.5046, 0.4571], ["Sr", 0.2511, 0.4867, 0.8963], ["O", 0.7489, 0.3482, 0.0202], ["O", 0.0528, 0.226, 0.5382], ["O", 0.4693, 0.6839, 0.5579], ["Sr", 0.0798, 0.8686, 0.8128], ["Sc", 0.5606, 0.7804, 0.6812], ["O", 0.3961, 0.6989, 0.0222], ["Sr", 0.4361, 0.8467, 0.4205], ["O", 0.7923, 0.5003, 0.2853]]}, "run_times": ["r²SCAN and HSE06 on the channel's crystal in our DFT code (8 atoms): 8 s on 16 vCPUs (Intel Xeon).", "melt and quench of the insulator on the channel with PET-MAD, 10 runs (279 atoms): 1,026 to 2,203 s each on 16 vCPUs (AMD EPYC).", "r²SCAN relaxation of the stack in our DFT code, 10 runs (375 atoms): 272 to 489 s each on 16 vCPUs (AMD EPYC, Intel Xeon).", "melt, quench and vibrations of the glass with PET-MAD, on its energy's gradient, 6 runs (99 atoms): 3,382 to 3,461 s each on 4 vCPUs (AMD EPYC).", "r²SCAN relaxation of the glass in our DFT code, 6 runs (99 atoms): 219 to 366 s each on 16 vCPUs (AMD EPYC, Intel Xeon).", "levels of the glass in our DFT code, once with HSE06 and twice with dielectric-dependent PBE0, 6 runs (99 atoms): 229 to 438 s each on 16 vCPUs (AMD EPYC, Intel Xeon)."]}